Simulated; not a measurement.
{"formula": "Zn2AlO2N", "space_group": "Cmc2_1", "property": "pair of antisites", "of": {"defect": "Al and Zn on each other's sites", "charge": 0}, "method": {"name": "r²SCAN supercell, relaxed in a fixed cell", "program": "dft", "known_error": "It wasn't checked against measurement; in our tests larger cells changed it by up to 0.52 eV, and may change it by more where the two atoms aren't neighbours or leave their sites."}, "notes": ["Two nearby atoms of unlike elements, from among Al and Zn, were exchanged in a supercell of 96 atoms that repeats every 11.0 Å, and all atoms were relaxed in the fixed cell.", "Only the neutral defect was calculated, though in a crystal with a gap a charged one may cost less.", "The remaining notes are on the crystal's structure and ground state.", "The gap of an oxide of Zn, Cd, In or tetravalent Sn in r²SCAN is often half the real one."], "values": {"energy_to_exchange_two_nearby_atoms_eV": 0.76}, "structure": {"cell": {"a": 9.463, "b": 5.531, "c": 5.169}, "sites": [["Zn", "8b", 0.1594, 0.1751, 0], ["Al", "4a", 0, 0.3406, 0.4963], ["O", "8b", 0.1551, 0.1761, 0.6045], ["N", "4a", 0, 0.3548, 0.1405]], "relaxed_in": "r²SCAN", "starting_structure": "a calculated one from the Alexandria database"}, "ground_state": {"method": "r²SCAN", "program": "dft", "energy_above_hull_meV_per_atom": 10, "magnetic_order": "none"}, "notes_on_the_results": {"notes": ["The cheapest pair is Al–Zn (3.22 Å), whose exchange takes 0.76 eV.", "The mean distance to the atoms that were nearest to each site goes from 1.83 to 2.00 Å with Zn on Al's site (2 O and 2 N, which end at 1.93 to 2.12 Å) and from 2.01 to 1.82 Å with Al on Zn's site (3 O and 1 N).", "The crystal's gap in r²SCAN is 2.30 eV, and the swap leaves 2.0 electrons in it, about 0.5 eV above the valence band. Further filled levels lie up to about 0.3 eV above the valence band.", "A learned potential (PET-OMat) gave DFT its first guesses, and found no other low minimum by pushing the atoms around this pair, leaving aside any in which it goes back. Also relaxed: Al–Zn (3.15 Å), 0.05 eV higher; Al–Zn (3.07 Å), 0.09 eV higher; Al–Zn (3.11 Å), 0.11 eV higher."]}, "run_times": {"this_property": ["The learned potential PET-OMat, relaxations of a supercell with an antisite pair (96 atoms, 4 defect positions): 38 s on 16 vCPUs (AMD EPYC).", "r²SCAN relaxation in a fixed cell, 5 runs (96 atoms, 9 k-points, 4 steps): 29 to 40 s each on 16 vCPUs (AMD EPYC), summing to 3.0 min.", "r²SCAN single point, 12 runs (96 atoms): from 27 s to 54 s (both of those: 9 k-points, spin-polarised) on 16 vCPUs (AMD EPYC), summing to 8.7 min.", "r²SCAN single point, 2 runs (12 atoms): 11 s (72 k-points) and 12 s (128 k-points) on 4 vCPUs (AMD EPYC).", "Together these used 3.3 vCPU-hours.", "Its runs, timed or not, include those on the perfect crystal."]}}